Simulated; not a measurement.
{"formula": "Ba2GeF8", "space_group": "C2/m", "property": "electric field gradients and quadrupole couplings", "method": {"name": "r²SCAN", "program": "dft", "known_error": "In our tests on 74 crystals, 83 quadrupole couplings of various elements lay typically 10% from the measured ones, and within 25% four times in five, though small ones can be far off."}, "notes": ["The gradients are for atoms at rest. Vzz is the tensor's principal value of largest size. A coupling is the size of eQVzz/h, for the isotope's tabulated quadrupole moment Q (Stone, IAEA, INDC(NDS)-0833, 2021). A site's number counts its element's sites in the structure's order.", "The remaining notes are on the crystal's structure and ground state.", "The gap of a halide in r²SCAN is typically 25 to 35% too narrow, by our tests."], "values": {"sites": {"Ba": {"Vzz_1e21_V_per_m2": -13.7, "asymmetry": 0.46, "Vzz_axis": "at 26° to its shortest bond (to F)", "isotope": "137Ba", "quadrupole_coupling_size_MHz": 78.2, "highest_NQR_line_MHz": 40.5}, "Ge": {"Vzz_1e21_V_per_m2": 1.73, "asymmetry": 0.58, "isotope": "73Ge", "quadrupole_coupling_size_MHz": 8.18, "highest_NQR_line_MHz": 1.32}, "F1": {"Vzz_1e21_V_per_m2": 1.92, "asymmetry": 0.27}, "F2": {"Vzz_1e21_V_per_m2": 12.7, "asymmetry": 0.28}, "F3": {"Vzz_1e21_V_per_m2": 13.4, "asymmetry": 0.1}}}, "structure": {"cell": {"a": 6.27, "b": 15.02, "c": 4.662, "beta": 130.12}, "sites": [["Ba", "4g", 0, 0.339, 0], ["Ge", "2a", 0, 0, 0], ["F", "4h", 0, 0.2421, 0.5], ["F", "4i", 0.2245, 0, 0.8837], ["F", "8j", 0.2138, 0.0869, 0.3311]], "relaxed_in": "r²SCAN", "starting_structure": "a calculated one from the Alexandria database"}, "ground_state": {"method": "r²SCAN", "program": "dft", "energy_above_hull_meV_per_atom": 19, "magnetic_order": "none"}, "run_times": {"this_property": ["r²SCAN single point with electric field gradients (11 atoms, 216 k-points): 25 s on 4 vCPUs (AMD EPYC)."]}}